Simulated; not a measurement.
{"formula": "Sr2MnPdO6", "space_group": "R-3", "property": "lattice thermal conductivity", "of": {"temperature_K": 600}, "method": {"name": "the phonons' Boltzmann equation with three-phonon, four-phonon and isotope scattering but none by spins, and wave-like tunnelling between branches, on forces from r²SCAN+U", "program": "The DFT code, phono3py 4.13 and FourPhonon 1.3, with our own scripts for the force constants", "known_error": "In our tests near 300 K, some in PBEsol, crystals that were too anharmonic for this method or had imaginary modes came out at 0.3 to 4 times the measured value."}, "notes": ["The crystal is taken as perfectly ordered, and any mixing of its elements on one kind of site, as in a solid solution, would usually lower the conductivity, and greatly if their masses differ widely.", "The forces are those of the ferromagnetic state that was calculated, at 0 K. Heat that the spins carry is left out, and so is their scattering of phonons. That scattering would lower the lattice's part, above all where the spins are disordered. In our test at 300 K, MnF₂, MnO and MnTe, and NiO and Fe₂O₃ with a U, came out at 0.7 to 1.4 times their measured conductivities, but Cr₂O₃ at 3.4 times.", "Wavevectors q are in the reciprocal axes of the conventional cell.", "The remaining notes are on the crystal's structure and ground state.", "In our tests on oxides, the gap in r²SCAN with a U missed measured ones by 0.5 eV on average, and was about as often too wide as too narrow.", "r²SCAN+U can choose the wrong magnetic order, or give one to a crystal that really has none."], "caution": "Some of these results are doubtful; see the notes after them.", "values": {"conductivity_W_per_m_K": null}, "structure": {"cell": {"a": 5.54, "c": 13.202}, "sites": [["Sr", "6c", 0, 0, 0.2501], ["Mn", "3a", 0, 0, 0], ["Pd", "3b", 0, 0, 0.5], ["O", "18f", 0.0092, 0.4493, 0.7482]], "relaxed_in": "r²SCAN+U (U = 1.7 eV on Mn)", "starting_structure": "a calculated one from the Alexandria database"}, "ground_state": {"method": "r²SCAN+U", "program": "dft", "energy_above_hull_meV_per_atom": 64, "magnetic_order": "ferromagnetic"}, "notes_on_the_results": {"notes": ["The conductivity isn't settled, since at 600 K the calculated widths of its phonons are on average 22.1% of their frequencies, counting none as over 100%, and we trust this perturbation theory only up to 8%. Without four-phonon scattering, whose calculated rates are unsure once they are so high, the mean width would be 10.3%. The fitted force constants give no imaginary phonon.", "The solution itself came to 1.05 W/(m K), as a mean over directions. That and the figures below may be far off, and count as no values. In our tests, crystals that were too anharmonic mostly came out at 0.4 to 0.9 times their measured conductivities, but CuI at 4 times. The force constants were fitted to the forces in 142 randomly displaced supercells, without the long-range forces of Born charges, for which the crystal's gap in r²SCAN+U is too narrow.", "By direction, the solution came to 1.10 W/(m K) in the plane of a and b, and 0.96 along c.", "The heat capacity is 3.35 MJ/(m³ K). In displacements as large as classical thermal motion's, the cubic forces are 26% of the harmonic ones. The strongest bonds set that figure, which says little of a loosely held atom. Over all the modes, most of which carry little heat, the phonons' widths are on average 22.1% of their frequencies, and would be 10.3% without four-phonon scattering. Four-phonon collisions make 39% of the scattering of those that carry the heat.", "Half of the heat is carried by phonons below 178 cm⁻¹, and nine tenths below 540, in a spectrum that reaches 667 and whose widest gap runs from 432 to 489. Half is carried by free paths of over 0.39 nm, in modes that hold 7.0% of the heat capacity. Half is carried by phonons that are faster than 2.4 km/s, and half by those that live longer than 0.18 ps. These medians follow whichever modes still carry the heat, so more scattering can raise them.", "By frequency, in steps of 100 cm⁻¹ from zero, the shares of the heat are 38, 17, 16, 7, 4 and 16%, with 1% above 600. By branch, counted from the lowest at each wavevector, the first 6 carry 10, 22, 10, 2, 2 and 1%, and the other 24 together 53%.", "These are the 8 modes with the largest shares of the heat on this mesh of 1,215 wavevectors, each with its number of equivalent wavevectors, its frequency, speed and lifetime, and their joint share: branch 3 at q = (1/9, 0, 0), ×6, 47 cm⁻¹, 5.9 km/s, 0.50 ps, 1.7%; branch 3 at q = (1/9, 0, 1/5), ×6, 62 cm⁻¹, 6.3 km/s, 0.51 ps, 1.6%; branch 2 at q = (1/9, 0, 0), ×6, 26 cm⁻¹, 3.6 km/s, 1.1 ps, 1.4%; branch 1 at q = (0, 1/9, 1/5), ×6, 32 cm⁻¹, 3.7 km/s, 1.1 ps, 1.1%; branch 1 at q = (1/9, 0, 0), ×6, 23 cm⁻¹, 3.9 km/s, 0.75 ps, 1.1%; branch 2 at q = (0, 1/9, 1/5), ×6, 34 cm⁻¹, 3.8 km/s, 0.93 ps, 1.1%; branch 3 at q = (0, 0, 1/5), ×2, 34 cm⁻¹, 6.6 km/s, 1.1 ps, 0.9%; branch 2 at q = (1/9, 1/9, 0), ×6, 49 cm⁻¹, 3.5 km/s, 0.97 ps, 0.8%. The modes nearest Γ also stand for the longer waves that the mesh misses, so their shares, and those of the lowest frequencies, depend on the mesh. The four-phonon rates are sampled at random, so the lifetime and share of a mode that is scattered mostly that way can be far off.", "It would be 30% higher without four-phonon scattering, the same with one isotope of each element, and the same by relaxation times, which treat every collision as resisting the flow. Tunnelling between modes gives 65% of it, or 0.69 W/(m K), which is left out of the shares of the heat above. In grains of 100 nm, whose walls scatter every phonon, it is 1.05 W/(m K), or 100% as much. That includes 0.69 W/(m K) of tunnelling, which was calculated again with the walls' scattering added to the modes' widths. Of the heat in those grains, tunnelling aside, half is carried below 181 cm⁻¹ and nine tenths below 540, and the lowest three branches carry 41%. With tunnelling, the conductivity within such a grain is 1.10 W/(m K) along a, 1.10 along b and 0.96 along c. Tunnelling isn't calculated again for the mean values without four-phonon scattering and with one isotope of each element, but is held at 0.69 W/(m K).", "By the fitted force constants, the lowest optical mode at Γ is 78 cm⁻¹, with 91% of its kinetic energy on O; and the lowest mode of the waves that double the cell, at q = (0, 1/2, 1), is 72 cm⁻¹, with 61% of its kinetic energy on O and 39% on Sr. A mode can be low because its atoms are heavy, so these shares needn't show which atom is held most loosely.", "At 600 K its phonons are strongly damped. Heat then also shifts their frequencies, which is left out, and can change the value by a third or more.", "A separate calculation of its harmonic spectrum, by frozen waves, found no imaginary mode at its own wavevectors."]}, "run_times": {"this_property": ["Drawing of randomly displaced supercells: 2 s on 4 vCPUs (AMD EPYC).", "r²SCAN+U single point, 146 runs (spin-polarised): from 19 s (30 atoms, 50 k-points) to 3.8 min (50 atoms, 98 k-points) on 16 vCPUs, summing to 3.0 h.", "phono3py and FourPhonon, phonon Boltzmann transport with three-phonon scattering and randomly sampled four-phonon processes, after a fit of force constants to given forces (10 atoms, 1,215 three-phonon q-points): 5.0 min on 16 vCPUs (AMD EPYC).", "Together these used 50 vCPU-hours."]}}